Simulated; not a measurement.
{"formula": "Ba2MgNpS5", "space_group": "Cmc2_1", "property": "effective masses", "method": {"name": "r²SCAN+rVV10 without spin–orbit coupling or phonons, as the bare bands' conductivity masses, averaged over each edge's carriers at 300 K", "program": "The DFT code and BoltzTraP2 26.3.1"}, "notes": ["A carrier's mass is the harmonic mean over directions.", "The distance to the next band is the least at one k-point, among the states within 0.1 eV of the edge.", "The masses are averaged over magnetic domains.", "The moments are held in their order, which a real crystal may have lost at 300 K. Another order, even of nearly the same energy, can halve or double a heavy mass.", "Values are capped at 50 mₑ. A heavier mass is only rough, and the interpolation's noise can make it far too light.", "In reality an actinide's 5f bands are much changed by spin–orbit coupling and by correlation, which are left out, so the figures for any edge that is made of them are only a rough guide.", "The remaining notes are on the crystal's structure and ground state.", "A partly filled 5f shell has several states in r²SCAN, and a calculation can end in one that is up to 0.1 eV per atom above the lowest, with another gap and another ranking of the magnetic orders.", "The ground state's moments on neptunium are the spins alone, without the orbital moments that spin–orbit coupling brings. The real moments on neptunium, and their order, may be quite different, or they may vanish.", "r²SCAN puts the filled 5f levels of neptunium too high and the empty ones too low, so the real gap may be much wider than r²SCAN's.", "With spin–orbit coupling a gap in r²SCAN+rVV10 is usually too narrow, so it needn't be nearer the real one than the gap without.", "r²SCAN+rVV10 can choose the wrong magnetic order, or give one to a crystal that really has none."], "caution": "Some of these results are doubtful; see the notes after them.", "structure": {"cell": {"a": 4.181, "b": 17.652, "c": 12.855}, "sites": [["Ba", "4a", 0, 0.1063, 0], ["Ba", "4a", 0, 0.1284, 0.3753], ["Mg", "4a", 0, 0.4531, 0.2382], ["Np", "4a", 0, 0.2087, 0.6696], ["S", "4a", 0, 0.0568, 0.6406], ["S", "4a", 0, 0.2853, 0.0325], ["S", "4a", 0, 0.3112, 0.3074], ["S", "4a", 0, 0.3571, 0.6841], ["S", "4a", 0, 0.4961, 0.9084]], "relaxed_in": "r²SCAN+rVV10", "starting_structure": "a calculated one from the Alexandria database"}, "values": {"electron_mass_mₑ": 9.6, "electron_masses_by_direction_mₑ": {"along a": 3.8, "along b": 33, "along c": "over 50"}, "electron_density_of_states_mass_mₑ": 11, "effective_density_of_conduction_states_at_300_K_per_cm3": 9.2e+20, "distance_to_the_next_conduction_band_of_its_spin_eV": 0.0, "hole_mass_mₑ": 6.6, "hole_masses_by_direction_mₑ": {"along a": 2.9, "along b": 12, "along c": 37}, "hole_density_of_states_mass_mₑ": 7.0, "effective_density_of_valence_states_at_300_K_per_cm3": 4.6e+20, "distance_to_the_next_valence_band_of_its_spin_eV": 0.0}, "ground_state": {"method": "r²SCAN+rVV10", "program": "dft", "energy_above_hull_meV_per_atom": 18, "magnetic_order": "antiferromagnetic"}, "notes_on_the_results": {"notes": ["Electrons: 3.79 mₑ along a, 32.6 along b and 60 along c, with a harmonic mean of 9.65. Their density-of-states mass, with all bands and valleys, is 11.0 mₑ. Two bands of one spin meet at the edge, to within 5 meV.", "The gap of these bands, 1.38 eV, is well under HSE06's, 2.58, so their edges may be other states than the real ones, or have other shapes.", "The magnetic cell is twice as large as the crystal's primitive cell. That folds the bands, so the next band can be the same one, brought from another wavevector.", "The remaining notes are on the crystal's structure and ground state.", "The ground state's band edges weren't searched for again with spin–orbit coupling, so its gap with that may be too wide."], "on_the_method": {"known_error": "We have no test on magnets or on bands as narrow as its electrons' and holes', whose masses depend strongly on the functional, and whose real carriers often hop as small polarons."}}, "run_times": {"this_property": ["r²SCAN+rVV10 single point with band energies, 8 runs (36 atoms, 48 k-points, spin-polarised): from 6.2 min (bands at 1 k-point) to 34 min (bands at 160 k-points) on 16 vCPUs, summing to 2.3 h.", "BoltzTraP2, band interpolation and Boltzmann transport (36 atoms, 34 bands, 168 irreducible k-points): 5 s on 4 vCPUs (Intel Xeon).", "Together these used 37 vCPU-hours."]}}